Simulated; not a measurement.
{"formula": "ZnBr2", "space_group": "I4_1/acd", "property": "relaxed structure and ground state", "method": {"name": "SCAN", "program": "VASP 6.6.1", "in_general": "The crystal is relaxed with density functional theory in VASP, a plane-wave PAW code, using SCAN, a meta-GGA functional, with spin. DFT starts from a learned potential's guess (PET-MAD or PET-OMat) where that lies near the starting structure, and from the starting structure too where the guess goes far. A few collinear magnetic orders are tried wherever a moment survives, and the relaxation keeps the starting symmetry unless such an order lowers it. All this is at 0 K, for perfectly ordered crystals, without zero-point energy, spin–orbit coupling, a Hubbard U or long-range dispersion forces. VASP gives the energies, forces and stresses, and our own optimiser moves the atoms and the cell, with the stress corrected for the finite cutoff."}, "structure": {"origin_choice": 2, "cell": {"a": 11.628, "c": 21.556}, "sites": [["Zn", "32g", 0.1069, 0.1248, 0.312], ["Br", "16d", 0, 0.25, 0.0059], ["Br", "16e", 0.2269, 0, 0.25], ["Br", "32g", 0.0172, 0.0082, 0.8755]], "relaxed_in": "SCAN", "starting_structure": "a measured one from the Crystallography Open Database", "before_relaxation": {"space_group": "I4_1/acd", "origin_choice": 2, "cell": {"a": 11.389, "c": 21.773}, "sites": [["Zn", "32g", 0.1112, 0.1243, 0.3123], ["Br", "16d", 0, 0.25, 0.0043], ["Br", "16e", 0.2366, 0, 0.25], ["Br", "32g", 0.0135, 0.0028, 0.8754]]}}, "values": {"volume_Å3_per_atom": 30.36, "density_g_per_cm3": 4.11, "formation_energy_eV_per_atom": -0.987, "band_gap_eV": 3.87, "least_direct_gap_eV": 3.87, "magnetic_order": "none"}, "measured": ["Measured at an unlisted temperature: a = 11.389 Å and c = 21.773 Å (Zeitschrift für Kristallographie 166, 189, 1984; COD 8104393). The relaxed volume is 3.2% larger. In the measured cell, the relaxed fractional coordinates put every atom within 0.11 Å of its measured place."], "notes_on_the_results": {"notes": ["Relaxed ZnBr₂: space group I4_1/acd, 48 atoms in the primitive cell, 30.36 Å³ per atom, 4.11 g/cm³", "Neighbours: Zn has 4 Br (2 at 2.41 and 2 at 2.42 Å) [ZnBr₄ tetrahedron, angles 104 to 112°]. Br1 has 2 Zn at 2.41 Å (105° apart). Br2 has 2 Zn at 2.42 Å (109° apart). Br3 has 2 Zn at 2.41 and 2.42 Å (105° apart). The shortest Zn–Zn distance is 3.83 Å.", "DFT ends in this structure both from the starting structure and from a learned potential's guess.", "Formation energy: −0.987 eV per atom, from hcp Zn (space group P6_3/mmc) and solid Br₂ (space group Cmce).", "Magnetism: no moments survive from a start with parallel spins.", "Band gap (SCAN): 3.87 eV, direct, at Γ."]}, "run_times": {"this_calculation": ["The learned potential PET-MAD, first guess at the structure, which DFT may not use (48 atoms): 23 s on 4 vCPUs (AMD EPYC).", "VASP, SCAN single point, 3 runs (48 atoms): from 19 min (16 k-points) to 29 min (9 k-points, spin-polarised, light settings) on 16 vCPUs, summing to 68 min.", "The learned potential PET-OMat, finite-difference Hessian to precondition DFT's relaxation, 2 runs (48 atoms): 11 to 13 s each on 4 vCPUs (AMD EPYC).", "VASP, SCAN relaxation, 2 runs (48 atoms, 6 steps): 66 min (4 k-points) and 68 min (9 k-points) on 32 vCPUs (AMD EPYC).", "VASP, SCAN single point with band energies (48 atoms, 2×2×2 k-mesh, bands at 23 k-points): 55 min on 16 vCPUs (Intel Xeon).", "Together these used 105 vCPU-hours."]}}